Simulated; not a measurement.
{"formula": "Be2Sn2As3P", "space_group": "C2", "property": "point defect", "of": {"defect": "Al on Sn's site"}, "method": {"name": "r²SCAN supercell at one k-point, searched from several starting structures in PBEsol, corrected for its size, and set against HSE06's band edges", "program": "VASP 6.6.1, with our DFT code for the band edges and the permittivity, and pydefect 0.10.1 for the correction", "known_error": "Twenty-four acceptors' levels were 0.26 eV from measured ones on average, and mostly too deep; formation energies were 0.5 eV off for Schottky and Frenkel pairs, nearly all in halides, and a like calculation of neutral oxygen vacancies was 0.8 eV off."}, "notes": ["Charges from +1 to −1 were calculated, in a supercell of 48 atoms whose images lie 10.4 Å apart. There, at one mean-value k-point, away from Γ, VASP relaxed eight defect structures with PBEsol, and then, with r²SCAN, the best at each charge that the defect held. A relaxation stops, often at its first step in the second functional, once it is predicted to gain under 4 meV more in the first or 8 meV in the second, and that gain is counted. One that runs out of steps may have up to 50 meV left. The size correction (after Kumagai and Oba) uses a static permittivity of 12.8 to 13.1 by axis.", "Only the nearest neighbours are listed, so longer bonds may be left out."], "structure": {"cell": {"a": 12.473, "b": 5.562, "c": 5.561, "beta": 116.28}, "sites": [["Be", "4c", 0.1214, 0, 0.3804], ["Sn", "4c", 0.1241, 0.4876, 0.87], ["As", "2a", 0, 0.7955, 0], ["As", "4c", 0.2499, 0.7439, 0.6952], ["P", "2b", 0, 0.1954, 0.5]], "relaxed_in": "r²SCAN", "starting_structure": "a calculated one from the Open Quantum Materials Database"}, "values": {"host_band_gap_eV": 1.36, "stable_charges": [0, -1], "transition_levels": [{"charges": "0/-1", "above_valence_band_eV": 0.03, "below_conduction_band_eV": 1.33, "kind": "shallow acceptor"}], "formation_energy_with_fermi_level_at_valence_band_top_eV": {"0": 0.81, "-1": 0.84}, "formation_energy_with_fermi_level_in_mid_gap_eV": 0.16, "growth_for_these_energies": {"favours_the_defect": "most", "chemical_potentials_from_elements_at_0_K_eV": {"Al": -1.0, "Sn": 0.0}, "in_equilibrium_with": ["elemental Sn", "solid BeP₂ from the Materials Project", "solid AlP from the Materials Project", "solid Be₃P₂ (structure by analogy)"]}}, "ground_state": {"method": "r²SCAN", "program": "our DFT code", "energy_above_hull_meV_per_atom": 3, "magnetic_order": "none"}, "notes_on_the_results": {"notes": ["Aligned by the mean electrostatic potential, HSE06's valence-band top lies 0.21 eV below r²SCAN's, and its conduction-band bottom 0.16 eV above r²SCAN's, whose gap is 0.99 eV with the supercell's settings. These values leave out spin–orbit coupling, which narrows the ground state's gap by 0.09 eV. Unless it is said below, a deep level stays put while those edges move, so its depth changes by that edge's shift.", "The level (0/−1) is shallow: no deeper state of its hole was found by a search that began in PBEsol, and a hydrogen-like model with a calculated band mass of 0.34 free-electron masses binds it by roughly 0.028 eV.", "At a charge of −1, it has 1 P at 2.39 Å and 3 As at 2.47 Å, where Sn had 1 P at 2.54 Å and 3 As at 2.61 Å.", "These energies put the crystal 3 meV per atom above its competing phases of other formulas, which is within the functional's error, so it is taken as level with them, which narrows the chemical potentials' range or fixes them.", "With the Fermi level less than 0.52 eV below the conduction-band bottom its energy is below zero, so it would form until it had pushed the Fermi level back.", "The remaining notes are on the crystal's structure and ground state.", "At its size, the gap in r²SCAN is typically 20 to 40% too narrow, by our tests, and can be under half the real one."]}, "run_times": {"this_property": ["Our DFT code, r²SCAN single point (8 atoms, 48 k-points): 5 s on 4 vCPUs (AMD EPYC 9R45).", "Our DFT code, HSE06 single point with band energies (8 atoms, 5×5×5 k-mesh, bands at 3 k-points): 2.9 min on 16 vCPUs (AMD EPYC).", "Our DFT code, r²SCAN single point with band energies (8 atoms, 135 k-points, bands at 4 k-points): 10 s on 4 vCPUs (Intel Xeon 6975P-C).", "Our DFT code, r²SCAN DFPT Γ-point phonons, permittivity and Born charges with their ground state (8 atoms, 128 k-points, 432-point k-mesh for the density and further k-points of its own for the field's response): 55 s on 16 vCPUs (AMD EPYC).", "pydefect, finite-size charge corrections, 8 runs: 2 to 3 s each on 4 vCPUs (AMD EPYC), summing to 17 s.", "Its runs, timed or not, include those on the perfect crystal, and any on an element, but not those behind its hull of competing phases."]}}